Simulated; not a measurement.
{"formula": "BaYCuTeSe2", "space_group": "Cmcm", "property": "effective masses", "method": {"name": "r²SCAN+rVV10 without spin–orbit coupling or phonons, as the bare bands' conductivity masses, averaged over each edge's carriers at 300 K", "program": "The DFT code and BoltzTraP2 26.3.1", "known_error": "In our tests against HSE06 with spin–orbit coupling, r²SCAN's mean masses were 8% off for the electrons of 12 semiconductors and 13% off for the holes of nine, which were mostly too light."}, "notes": ["A carrier's mass is the harmonic mean over directions.", "The distance to the next band is the least at one k-point, among the states within 0.1 eV of the edge.", "Spin–orbit coupling on its heavy atoms can change the masses markedly.", "Coordinates of k are in the reciprocal axes of the conventional cell.", "The remaining notes are on the crystal's structure and ground state.", "r²SCAN+rVV10 puts Cu's and Ag's filled d levels too high, so such a compound's gap is typically 0.6 to 1.1 eV too narrow, and can close."], "structure": {"cell": {"a": 4.211, "b": 14.361, "c": 11.127}, "sites": [["Ba", "4c", 0, 0.2317, 0.25], ["Y", "4a", 0, 0, 0], ["Cu", "4c", 0, 0.5294, 0.25], ["Te", "4c", 0, 0.9194, 0.25], ["Se", "8f", 0, 0.3729, 0.5679]], "relaxed_in": "r²SCAN+rVV10", "starting_structure": "a calculated one from the Open Quantum Materials Database"}, "values": {"electron_mass_mₑ": 0.61, "electron_masses_by_direction_mₑ": {"along a": 0.33, "along c": 0.93, "along b": 1.3}, "electron_density_of_states_mass_mₑ": 0.75, "effective_density_of_conduction_states_at_300_K_per_cm3": 1.6e+19, "conduction_bottom_at": "zone-boundary point k = (0, 1, 0)", "distance_to_the_next_conduction_band_eV": 0.42, "hole_mass_mₑ": 0.53, "hole_masses_by_direction_mₑ": {"along a": 0.24, "along c": 0.86, "along b": 2.5}, "hole_density_of_states_mass_mₑ": 0.72, "effective_density_of_valence_states_at_300_K_per_cm3": 1.5e+19, "valence_top_at": "Γ", "distance_to_the_next_valence_band_eV": 0.1}, "ground_state": {"method": "r²SCAN+rVV10", "program": "dft", "energy_above_hull_meV_per_atom": 33, "magnetic_order": "none"}, "run_times": {"this_property": ["r²SCAN+rVV10 single point with band energies, 6 runs (12 atoms, 24 k-points): from 10 s (bands at 42 k-points) to 27 s (bands at 320 k-points) on 16 vCPUs (AMD EPYC), summing to 1.7 min.", "BoltzTraP2, band interpolation and Boltzmann transport (12 atoms, 5 bands, 519 irreducible k-points): 11 s on 4 vCPUs (Intel Xeon).", "Together these used 28 vCPU-minutes."]}}